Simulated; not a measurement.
{"formula": "KTl3Np2Te6", "space_group": "C2/m", "property": "Bader charges", "method": {"name": "r²SCAN+rVV10, with Bader's analysis of the density", "program": "our DFT code", "known_error": "In our tests on over 100 crystals, our DFT code's and VASP's mean charges of an element differed by 0.01 e in the median, and by about 0.3 e at most, in perchlorates, where our DFT code's match a calculation with all the electrons."}, "notes": ["Sites are numbered by element in the order of the structure's list, and are given only where an element's atoms differ by 0.05 e or more.", "A Bader charge is not an oxidation state: in a salt it's usually smaller, and in an alloy it also counts how the atoms share the space.", "Our own script averages the atoms' charges, and gives any maximum of the density on a bond between two like atoms of a non-metal or metalloid to those atoms.", "Electrons between the atoms, as in an electride, count as an atom's unless the density has a maximum there.", "The values leave out spin–orbit coupling.", "The remaining notes are on the crystal's structure and ground state.", "A partly filled 5f shell has several states in r²SCAN, and a calculation can end in one that is up to 0.1 eV per atom above the lowest, with another gap and another ranking of the magnetic orders. In our tests, r²SCAN's volumes for metals with moments on uranium, plutonium or americium ran from 6% too small to 15% too large.", "The ground state's moments on neptunium are the spins alone, without the orbital moments that spin–orbit coupling brings. The real moments on neptunium, and their order, may be quite different, and in many such metals they vanish.", "DFT can miss strong correlation in the 5f bands of neptunium, so the real states at the Fermi level may be quite different.", "r²SCAN+rVV10 can give a metal moments that are too large, or that the real one lacks, and can choose the wrong order."], "caution": "The crystal's structure or ground state is in some doubt; see the notes after the results.", "structure": {"cell": {"a": 20.579, "b": 4.389, "c": 9.756, "beta": 103.37}, "sites": [["K", "2a", 0, 0, 0], ["Tl", "2c", 0, 0, 0.5], ["Tl", "4i", 0.3387, 0, 0.1623], ["Np", "4i", 0.3297, 0, 0.6619], ["Te", "4i", 0.1726, 0, 0.5684], ["Te", "4i", 0.1739, 0, 0.1172], ["Te", "4i", 0.4836, 0, 0.7193]], "relaxed_in": "r²SCAN+rVV10", "starting_structure": "a calculated one from the Alexandria database"}, "values": {"mean_charges_e": {"K": 0.78, "Tl": 0.49, "Np": 1.65, "Te": -0.92}, "charges_of_unlike_sites_e": {"Te1": -0.98, "Te2": -0.99, "Te3": -0.81}, "mean_basin_volumes_Å3": {"K": 22.1, "Tl": 31.4, "Np": 23.5, "Te": 44.2}}, "ground_state": {"method": "r²SCAN+rVV10", "program": "our DFT code", "energy_above_hull_meV_per_atom": 71, "magnetic_order": "antiferromagnetic", "kind_of_order_is_decided_in_this_method": false}, "notes_on_the_results": {"notes": ["The remaining notes are on the crystal's structure and ground state.", "The magnetic order is undecided, since the lowest states are too close to rank with confidence."]}, "run_times": {"this_property": ["Our DFT code, r²SCAN+rVV10 single point with Bader charges (24 atoms, 144 k-points, spin-polarised): 5.2 min on 16 vCPUs (Intel Xeon)."]}}